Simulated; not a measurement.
{"formula": "Ca2LaRuO6", "space_group": "Pc", "property": "band gap", "method": {"name": "HSE06, without phonons or spin–orbit coupling", "program": "dft", "known_error": "In our one test on a magnet of a 4d or 5d metal HSE06's gap was about 2 eV wider than the measured one, and in 44 magnetic insulators of 3d metals it missed by 0.7 eV on average."}, "notes": ["Whether the gap is direct is judged in the zone of the magnetic cell, which is twice as large as the crystal's primitive cell and folds its bands.", "Excitations within a partly filled d shell can absorb light far below this gap.", "The remaining notes are on the crystal's structure and ground state.", "r²SCAN can choose the wrong magnetic order, or give one to a crystal that really has none."], "caution": "The crystal's structure or ground state is in some doubt; see the notes after the results.", "structure": {"cell": {"a": 5.603, "b": 5.854, "c": 9.805, "beta": 124.66}, "sites": [["Ca", "2a", 0, 0.1905, 0], ["Ca", "2a", 0.2649, 0.2467, 0.7475], ["La", "2a", 0.5256, 0.305, 0.4938], ["Ru", "2a", 0.7631, 0.2497, 0.2453], ["O", "2a", 0.0978, 0.2018, 0.4751], ["O", "2a", 0.423, 0.2932, 0.0181], ["O", "2a", 0.5323, 0.0679, 0.2967], ["O", "2a", 0.6549, 0.4703, 0.8099], ["O", "2a", 0.8767, 0.0264, 0.6816], ["O", "2a", 0.9968, 0.4298, 0.1947]], "relaxed_in": "r²SCAN", "starting_structure": "a calculated one from the Materials Project"}, "values": {"band_gap_eV": 2.85, "gap_type": "indirect", "least_direct_gap_eV": 2.89}, "ground_state": {"method": "r²SCAN", "program": "dft", "energy_above_hull_meV_per_atom": 0, "band_gap_eV": 1.54, "magnetic_order": "antiferromagnetic"}, "notes_on_the_results": {"notes": ["The remaining notes are on the crystal's structure and ground state.", "The ground state leaves out spin–orbit coupling, which is strong on Ru, and can change or remove the moments, and with them the order and any gap."]}, "run_times": {"this_property": ["HSE06 single point with band energies (40 atoms, 16 k-points, bands at 4 k-points, spin-polarised): 1.8 min on 32 vCPUs (AMD EPYC)."]}}